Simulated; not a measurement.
{"formula": "LaPd2Si2", "space_group": "P4/nmm", "property": "Bader charges", "method": {"name": "r²SCAN, with Bader's analysis of the density", "program": "our DFT code", "known_error": "In our tests on over 100 crystals, our DFT code's and VASP's mean charges of an element differed by 0.01 e in the median, and by about 0.3 e at most, in perchlorates, where our DFT code's match a calculation with all the electrons."}, "notes": ["Sites are numbered by element in the order of the structure's list, and are given only where an element's atoms differ by 0.05 e or more.", "A Bader charge is not an oxidation state: in a salt it's usually smaller, and in an alloy it also counts how the atoms share the space.", "Our own script averages the atoms' charges, and gives any maximum of the density on a bond between two like atoms of a non-metal or metalloid to those atoms.", "Electrons between the atoms, as in an electride, count as an atom's unless the density has a maximum there."], "structure": {"origin_choice": 2, "cell": {"a": 4.292, "c": 9.968}, "sites": [["La", "2c", 0.25, 0.25, 0.2549], ["Pd", "2a", 0.75, 0.25, 0], ["Pd", "2c", 0.25, 0.25, 0.6208], ["Si", "2b", 0.75, 0.25, 0.5], ["Si", "2c", 0.25, 0.25, 0.8725]], "relaxed_in": "r²SCAN", "starting_structure": "a calculated one from the Alexandria database"}, "values": {"mean_charges_e": {"La": 1.59, "Pd": -0.98, "Si": 0.18}, "charges_of_unlike_sites_e": {"Pd1": -0.78, "Pd2": -1.18, "Si1": 0.26, "Si2": 0.11}, "mean_basin_volumes_Å3": {"La": 20.7, "Pd": 20.1, "Si": 15.5}}, "ground_state": {"method": "r²SCAN", "program": "our DFT code", "energy_above_hull_meV_per_atom": 22, "magnetic_order": "none"}, "notes_on_the_results": {"notes": ["The remaining notes are on the crystal's structure and ground state.", "The crystal lies 22 meV per atom above another structure of this formula, a measured one (COD 1539730) in space group I4/mmm."]}, "run_times": {"this_property": ["Our DFT code, r²SCAN single point with Bader charges (10 atoms, 486 k-points): 39 s on 4 vCPUs (Intel Xeon)."]}}